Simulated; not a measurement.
{"formula": "BaSrCa2", "space_group": "F-43m", "property": "Bader charges", "method": {"name": "r²SCAN, with Bader's analysis of the density", "program": "our DFT code", "known_error": "In our tests on over 100 crystals, our DFT code's and VASP's mean charges of an element differed by 0.01 e in the median, and by about 0.3 e at most, in perchlorates, where our DFT code's match a calculation with all the electrons."}, "notes": ["Sites are numbered by element in the order of the structure's list, and are given only where an element's atoms differ by 0.05 e or more.", "A Bader charge is not an oxidation state: in a salt it's usually smaller, and in an alloy it also counts how the atoms share the space.", "Our own script averages the atoms' charges, and gives any maximum of the density on a bond between two like atoms of a non-metal or metalloid to those atoms.", "Electrons between the atoms, as in an electride, count as an atom's unless the density has a maximum there."], "structure": {"cell": {"a": 9.306}, "sites": [["Ba", "4a", 0, 0, 0], ["Sr", "4c", 0.25, 0.25, 0.25], ["Ca", "4b", 0.5, 0.5, 0.5], ["Ca", "4d", 0.75, 0.75, 0.75]], "relaxed_in": "r²SCAN", "starting_structure": "a calculated one from the Open Quantum Materials Database"}, "values": {"mean_charges_e": {"Ba": 0.52, "Sr": 0.6, "Ca": -0.56}, "charges_of_unlike_sites_e": {"Ca1": 0.15, "Ca2": -1.28}, "mean_basin_volumes_Å3": {"Ba": 45.6, "Sr": 39.0, "Ca": 58.4}}, "ground_state": {"method": "r²SCAN", "program": "our DFT code", "energy_above_hull_meV_per_atom": 29, "magnetic_order": "none"}, "run_times": {"this_property": ["Our DFT code, r²SCAN single point with Bader charges (4 atoms, 10×10×10 k-mesh): 22 s on 4 vCPUs (Intel Xeon)."]}}